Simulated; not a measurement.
{"formula": "C20H24N2O10", "space_group": "P-1", "property": "electric field gradients and quadrupole couplings", "method": {"name": "r²SCAN+rVV10", "program": "dft", "known_error": "In our tests on 74 crystals, 83 quadrupole couplings of various elements lay typically 10% from the measured ones, and within 25% four times in five, though small ones can be far off."}, "notes": ["The gradients are for atoms at rest. Vzz is the tensor's principal value of largest size. A coupling is the size of eQVzz/h, for the isotope's tabulated quadrupole moment Q (Stone, IAEA, INDC(NDS)-0833, 2021). A site's number counts its element's sites in the structure's order.", "Our tests had no ²H, and no ¹⁴N in a molecule. Where water or a CH₃, NH₃ or NH₄ group turns, a measured coupling is an average, and can be far smaller.", "The remaining notes are on the crystal's structure and ground state.", "In a crystal of molecules, the gap in r²SCAN+rVV10 was typically 35 to 45% narrower than by G₀W₀ in our tests."], "caution": "The crystal's structure or ground state is in some doubt; see the notes after the results.", "structure": {"cell": {"a": 5.902, "b": 8.121, "c": 9.7, "alpha": 91.96, "beta": 95.1, "gamma": 89.95}, "sites": [["C", "2i", 0.0251, 0.2836, 0.1135], ["C", "2i", 0.0737, 0.8088, 0.1481], ["C", "2i", 0.065, 0.2792, 0.9714], ["C", "2i", 0.1756, 0.3754, 0.2053], ["C", "2i", 0.1643, 0.7957, 0.8183], ["C", "2i", 0.2502, 0.3662, 0.9314], ["C", "2i", 0.2835, 0.0766, 0.4682], ["C", "2i", 0.3615, 0.457, 0.1636], ["C", "2i", 0.4032, 0.455, 0.024], ["C", "2i", 0.4163, 0.1041, 0.6071], ["H", "2i", 0.1421, 0.3844, 0.313], ["H", "2i", 0.1991, 0.5505, 0.5959], ["H", "2i", 0.1722, 0.9693, 0.4674], ["H", "2i", 0.1819, 0.1849, 0.4429], ["H", "2i", 0.2569, 0.9204, -0.0062], ["H", "2i", 0.2681, 0.3633, 0.8213], ["H", "2i", 0.3461, 0.0123, 0.2632], ["H", "2i", 0.3406, 0.5393, 0.4728], ["H", "2i", 0.2993, 0.1229, 0.6868], ["H", "2i", 0.4719, 0.5234, 0.2415], ["H", "2i", 0.4699, 0.7899, 0.3913], ["H", "2i", 0.4524, 0.8609, 0.6566], ["O", "2i", 0.0445, 0.7753, 0.2683], ["O", "2i", 0.1931, 0.7562, 0.6959], ["O", "2i", 0.2162, 0.921, 0.1199], ["O", "2i", 0.2776, 0.4713, 0.5396], ["O", "2i", 0.2938, 0.9059, 0.8835], ["N", "2i", 0.4392, 0.0416, 0.3584]], "relaxed_in": "r²SCAN+rVV10", "starting_structure": "a measured one from the Crystallography Open Database"}, "values": {"sites": {"C1": {"Vzz_1e21_V_per_m2": 2.11, "asymmetry": 0.71}, "C2": {"Vzz_1e21_V_per_m2": 3.51, "asymmetry": 0.46}, "C3": {"Vzz_1e21_V_per_m2": 2.41, "asymmetry": 0.46}, "C4": {"Vzz_1e21_V_per_m2": 3.43, "asymmetry": 0.17}, "C5": {"Vzz_1e21_V_per_m2": 3.66, "asymmetry": 0.45}, "C6": {"Vzz_1e21_V_per_m2": 3.32, "asymmetry": 0.12}, "C7": {"Vzz_1e21_V_per_m2": 3.66, "asymmetry": 0.36}, "C8": {"Vzz_1e21_V_per_m2": 3.18, "asymmetry": 0.09}, "C9": {"Vzz_1e21_V_per_m2": 2.93, "asymmetry": 0.38}, "C10": {"Vzz_1e21_V_per_m2": 3.6, "asymmetry": 0.4}, "H1": {"Vzz_1e21_V_per_m2": 2.79, "asymmetry": 0.04, "isotope": "2H", "quadrupole_coupling_size_MHz": 0.193, "highest_NQR_line_MHz": 0.147}, "H2": {"Vzz_1e21_V_per_m2": 3.85, "asymmetry": 0.13, "isotope": "2H", "quadrupole_coupling_size_MHz": 0.266, "highest_NQR_line_MHz": 0.208}, "H3": {"Vzz_1e21_V_per_m2": 2.62, "asymmetry": 0.06, "isotope": "2H", "quadrupole_coupling_size_MHz": 0.181, "highest_NQR_line_MHz": 0.139}, "H4": {"Vzz_1e21_V_per_m2": 2.69, "asymmetry": 0.08, "isotope": "2H", "quadrupole_coupling_size_MHz": 0.186, "highest_NQR_line_MHz": 0.143}, "H5": {"Vzz_1e21_V_per_m2": 0.71, "asymmetry": 0.57, "isotope": "2H", "quadrupole_coupling_size_MHz": 0.049, "highest_NQR_line_MHz": 0.044}, "H6": {"Vzz_1e21_V_per_m2": 2.85, "asymmetry": 0.05, "isotope": "2H", "quadrupole_coupling_size_MHz": 0.197, "highest_NQR_line_MHz": 0.15}, "H7": {"Vzz_1e21_V_per_m2": 2.09, "asymmetry": 0.03, "isotope": "2H", "quadrupole_coupling_size_MHz": 0.144, "highest_NQR_line_MHz": 0.109}, "H8": {"Vzz_1e21_V_per_m2": 4.35, "asymmetry": 0.11, "isotope": "2H", "quadrupole_coupling_size_MHz": 0.301, "highest_NQR_line_MHz": 0.234}, "H9": {"Vzz_1e21_V_per_m2": 2.63, "asymmetry": 0.04, "isotope": "2H", "quadrupole_coupling_size_MHz": 0.182, "highest_NQR_line_MHz": 0.138}, "H10": {"Vzz_1e21_V_per_m2": 2.83, "asymmetry": 0.08, "isotope": "2H", "quadrupole_coupling_size_MHz": 0.196, "highest_NQR_line_MHz": 0.151}, "H11": {"Vzz_1e21_V_per_m2": 2.71, "asymmetry": 0.04, "isotope": "2H", "quadrupole_coupling_size_MHz": 0.187, "highest_NQR_line_MHz": 0.142}, "H12": {"Vzz_1e21_V_per_m2": 2.46, "asymmetry": 0.02, "isotope": "2H", "quadrupole_coupling_size_MHz": 0.17, "highest_NQR_line_MHz": 0.128}, "O1": {"Vzz_1e21_V_per_m2": -14.3, "asymmetry": 0.21, "isotope": "17O", "quadrupole_coupling_size_MHz": 8.86, "highest_NQR_line_MHz": 2.63}, "O2": {"Vzz_1e21_V_per_m2": -13.0, "asymmetry": 0.46, "isotope": "17O", "quadrupole_coupling_size_MHz": 8.07, "highest_NQR_line_MHz": 2.33}, "O3": {"Vzz_1e21_V_per_m2": 10.4, "asymmetry": 0.59, "isotope": "17O", "quadrupole_coupling_size_MHz": 6.45, "highest_NQR_line_MHz": 1.83}, "O4": {"Vzz_1e21_V_per_m2": -15.3, "asymmetry": 0.78, "isotope": "17O", "quadrupole_coupling_size_MHz": 9.45, "highest_NQR_line_MHz": 2.59}, "O5": {"Vzz_1e21_V_per_m2": 10.8, "asymmetry": 0.45, "isotope": "17O", "quadrupole_coupling_size_MHz": 6.67, "highest_NQR_line_MHz": 1.93}, "N": {"Vzz_1e21_V_per_m2": -2.88, "asymmetry": 0.76, "Vzz_axis": "at 49° to the line to its nearest atom, an H", "isotope": "14N", "quadrupole_coupling_size_MHz": 1.42, "highest_NQR_line_MHz": 1.34}}}, "ground_state": {"method": "r²SCAN+rVV10", "program": "dft", "energy_above_hull_meV_per_atom": 153, "magnetic_order": "none"}, "notes_on_the_results": {"notes": ["By Löwdin's projections, N's p orbital along the axis of Vzz holds 1.43 electrons, and the two across it 1.27 each on average. These counts move charge from anions to cations, so they compare only between sites with like neighbours, and to about 0.03 electron. In our tests an imbalance of under 0.2 electron followed the gradient poorly.", "The remaining notes are on the crystal's structure and ground state.", "The crystal's relaxation moved far from the starting structure.", "Its volume ends 7% smaller than in the measured structure from which it began. The calculation leaves out thermal and zero-point expansion."]}, "run_times": {"this_property": ["r²SCAN+rVV10 single point with electric field gradients (56 atoms, 90 k-points): 16 s on 16 vCPUs (AMD EPYC).", "r²SCAN+rVV10 single point (56 atoms, 90 k-points): 58 s on 16 vCPUs (Intel Xeon).", "Together these used 20 vCPU-minutes."]}}